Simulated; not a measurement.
{"material": "amorphous SiO₂/largely crystalline HfO₂ with an oxide layer of 75% Ti and 25% Nb", "family": "dipole layers between amorphous silica and largely crystalline hafnia", "design": {"dopant": "Ti", "codopant": "Nb", "share": 25}, "added_cations_1e14_per_cm2": {"Nb": 1.81, "Ti": 5.44}, "method": "Learned potentials made this structure. NEP89 quenched the two films, and PET-MAD relaxed them, and then, with every mass set to 25 u, melted the middle of the stack at 5000 K, held it at 3200 K for 4.5 ps, cooled it to 1400 K in 9 ps and then to 100 K, and relaxed it. r²SCAN at 500 eV (PAW, Γ point, dipole correction) then relaxed it for up to 12 steps, towards 0.12 eV/Å. Atoms tagged 0 stayed where the potentials put them, and those tagged 2 moved as one body. The undoped stacks' and crystalline oxides' values were calculated beforehand in the DFT code, with the same PAW files. A threshold shift is the vacuum step of a blank, which is the same stack with a layer of HfO₂, less this stack's.", "check_against_measurements": "This method missed its check: for six elements, differences between mean shifts were 0.32 V off, where 0.25 was allowed and predicting no change gives 0.44. That supports a large change's direction, and not its size. The other quantities are unchecked. No measured shift was compared for Nb. Measured with Ti alone, in other stacks: about +0.25 V for 1 nm of its oxide (Maeng et al., Applied Physics Letters 96, 082905, 2010).", "limits": "There is no silicon channel, gate metal or fixed charge, and the layer was put at the interface by hand. The potentials have no explicit long-range electrostatics. PET-MAD's energies favour large dipoles more than r²SCAN's do, so it probably exaggerates differences between layers. The slab's free faces can set its gap. The melt's height is fixed by an assumed volume for each oxide, which the added thickness mostly repeats.", "note": "This is one small glass. Its step scatters from glass to glass by 0.6 to 1.2 V, depending on the layer, so only the mean of many is a prediction. A state's shares are as the DFT code divides it among the atoms, and another division would give other shares.", "zero_of_the_shifts": "The blank only adds HfO₂ to HfO₂, which should shift nothing, yet its vacuum step lies 0.26 ± 0.05 V from that of the stack with no layer, for an unknown cause. So the zero of these shifts is unsure by about that much, and those from the blank were mostly more negative than the measured ones. This layer's mean shift is negative from the blank and positive from the stack with no layer, so the calculation doesn't show which way it moves a threshold.", "threshold_shift_of_all_cells_V": {"mean": -0.107, "standard_error": 0.066, "cells": 125, "mean_from_the_stack_with_no_layer": 0.155}, "r2SCAN": {"vacuum_step_hafnia_less_silica_eV": -1.599, "slab_gap_eV": 3.319, "highest_filled_state_shares": {"O": 0.95, "Si": 0.0, "Hf": 0.04, "Ti": 0.01, "Nb": 0.0}, "lowest_empty_state_shares": {"O": 0.2, "Si": 0.01, "Hf": 0.02, "Ti": 0.76, "Nb": 0.01}, "threshold_shift_V": -0.178, "largest_force_left_eV_per_angstrom": 0.067, "dopants": {"Nb": {"effective_coordination_number": 4.84, "oxygen_bond_angstrom": 1.929, "share_of_its_oxygens_on_Si": 0.27, "share_of_its_oxygens_on_Hf": 0.73}, "Ti": {"effective_coordination_number": 4.13, "oxygen_bond_angstrom": 1.845, "share_of_its_oxygens_on_Si": 0.36, "share_of_its_oxygens_on_Hf": 0.55}}, "Si_O_Si_bridges": 41, "oxygens_on_one_Si": 14, "O_O_bonds": 0}, "structure_from_the_learned_potentials": {"cell_angstrom": [10.5, 10.5, 30.0], "elements": "O O Si O Si Si Si O O O O Si O O O O O O O Si O Si O Si O Si Si O O Si O Si O O O O O Si O O Si O Si Si O O Si O O O O Si Si O O O Si O Si O O O O O O O O Si O Si Si O O O O O Hf O O Hf Hf Hf O O Hf O O O O O Hf O O Hf Hf Hf Hf O O O O O Hf O Hf O O O Hf O O O O O O O Hf Hf Hf Hf Hf O Hf Hf O O O O O O Hf O O Hf O O O Hf O O Hf O O O Ti Nb O O O O O O O O Ti Ti Ti O O O O Ti Ti O O Nb O O O", "tags": "1010111001001001011010101001001001000011101110100000010011100111011000101121211111112112222112121211112112212112222211111121211111112111122111111111111111111111111111111", "positions_angstrom": [[3.416, 1.347, 10.238], [4.858, 1.587, 7.877], [5.068, 6.994, 9.743], [4.294, 5.002, 6.956], [0.125, 5.864, 11.138], [3.052, 6.606, 12.145], [2.051, 9.381, 13.205], [9.667, 4.363, 6.36], [8.791, 8.791, 8.503], [10.242, 7.212, 10.299], [9.619, 6.216, 8.023], [8.195, 3.984, 6.981], [4.268, 6.441, 11.06], [8.882, 0.385, 5.409], [7.023, 5.058, 6.625], [10.237, 4.497, 10.313], [2.601, 3.229, 6.144], [1.665, 5.799, 11.688], [8.484, 2.493, 10.888], [2.325, 1.642, 6.245], [9.673, 5.857, 12.464], [7.65, 1.052, 6.254], [4.676, 1.86, 12.493], [9.894, 7.629, 8.76], [2.579, 9.164, 14.732], [5.708, 5.776, 7.212], [1.197, 8.036, 6.484], [5.334, 3.997, 14.652], [0.794, 8.129, 8.081], [0.125, 5.529, 6.93], [6.103, 8.174, 10.185], [8.999, 10.402, 8.509], [2.305, 1.253, 7.848], [2.072, 2.969, 18.692], [0.942, 1.291, 5.502], [7.701, 0.554, 7.806], [5.988, 5.991, 8.8], [3.509, 1.893, 8.755], [4.644, 9.899, 11.396], [7.032, 0.212, 10.792], [9.709, 4.477, 15.868], [0.524, 9.231, 5.631], [6.154, 9.427, 11.211], [3.821, 0.751, 11.671], [6.761, 1.569, 14.786], [8.339, 3.732, 8.578], [7.882, 6.266, 17.045], [3.242, 3.494, 8.764], [4.696, 9.592, 7.321], [5.389, 7.23, 6.551], [7.774, 2.646, 6.202], [4.857, 0.524, 6.619], [4.173, 8.086, 7.228], [7.768, 5.001, 10.88], [3.883, 7.493, 8.722], [3.593, 0.827, 5.636], [8.714, 3.897, 10.123], [1.272, 6.478, 15.046], [8.153, 5.282, 12.433], [1.544, 5.079, 7.59], [6.196, 0.616, 5.721], [8.852, 0.517, 12.705], [4.264, 2.3, 17.393], [2.602, 8.145, 12.296], [0.556, 6.672, 5.863], [9.427, 0.312, 10.009], [8.369, 3.553, 15.869], [10.387, 0.167, 5.989], [2.803, 8.039, 6.368], [2.924, 4.26, 7.359], [8.469, 0.902, 11.182], [10.269, 0.291, 7.599], [4.922, 2.768, 21.617], [8.462, 1.076, 21.652], [6.048, 4.514, 22.768], [5.438, 7.824, 18.963], [1.773, 6.26, 23.744], [4.968, 6.305, 21.305], [9.641, 2.719, 19.417], [1.148, 6.407, 20.209], [4.201, 6.329, 18.759], [7.343, 0.501, 16.361], [0.025, 9.132, 15.718], [8.416, 8.124, 21.794], [9.458, 1.011, 23.522], [7.192, 3.007, 20.115], [2.466, 9.501, 21.86], [6.047, 1.013, 22.775], [8.244, 2.761, 23.869], [3.103, 8.012, 23.706], [6.936, 6.266, 22.149], [0.246, 8.27, 20.336], [2.111, 5.736, 18.512], [1.774, 9.757, 23.748], [3.982, 7.981, 21.894], [6.937, 2.762, 22.15], [1.044, 2.501, 20.255], [8.242, 6.256, 23.865], [7.592, 6.316, 20.276], [8.742, 10.404, 17.814], [0.178, 0.464, 19.287], [7.749, 4.974, 18.032], [9.46, 4.512, 23.509], [3.403, 10.014, 18.397], [4.637, 5.847, 15.592], [3.099, 1.01, 23.695], [0.022, 2.754, 22.806], [5.135, 1.24, 19.71], [6.937, 9.764, 22.153], [8.465, 4.47, 21.778], [2.475, 6.179, 21.867], [8.242, 9.758, 23.875], [0.021, 6.259, 22.809], [0.021, 9.757, 22.818], [6.046, 8.013, 22.776], [0.734, 4.507, 24.582], [4.078, 4.533, 21.905], [3.99, 1.031, 21.737], [5.34, 9.78, 18.954], [8.87, 4.606, 19.725], [1.818, 7.984, 16.085], [2.897, 7.733, 19.956], [9.459, 8.012, 23.518], [8.721, 7.907, 19.691], [3.101, 4.513, 23.694], [3.554, 7.107, 16.801], [4.323, 4.453, 19.763], [8.043, 7.68, 17.811], [7.879, 9.287, 15.012], [0.49, 4.5, 20.53], [5.484, 3.013, 18.833], [4.929, 9.688, 21.186], [0.733, 1.012, 24.591], [8.392, 1.167, 19.458], [5.048, 7.74, 14.564], [0.116, 4.171, 14.569], [4.977, 5.015, 17.406], [1.772, 2.759, 23.742], [0.732, 8.006, 24.59], [7.379, 9.781, 20.012], [1.783, 9.619, 19.774], [2.402, 0.955, 20.453], [1.671, 0.937, 16.809], [2.431, 2.966, 21.84], [9.531, 10.113, 14.206], [6.778, 7.874, 14.206], [7.956, 3.87, 13.19], [9.875, 6.285, 19.176], [3.758, 1.212, 15.059], [3.424, 5.902, 13.573], [1.103, 8.911, 17.859], [2.538, 0.275, 12.527], [5.567, 10.282, 16.971], [2.529, 3.338, 13.409], [4.032, 2.639, 14.006], [7.092, 3.294, 14.639], [1.914, 4.218, 17.475], [9.502, 0.856, 15.558], [6.682, 6.43, 15.892], [2.824, 4.425, 15.8], [0.43, 9.454, 13.22], [1.792, 4.85, 14.26], [3.616, 0.792, 16.818], [9.19, 6.006, 16.064], [7.131, 1.824, 17.909], [0.119, 10.46, 17.115], [6.726, 8.897, 12.629], [0.157, 4.114, 17.151], [7.21, 6.345, 13.182]]}, "structure_after_r2SCAN": {"cell_angstrom": [10.5, 10.5, 30.0], "elements": "O O Si O Si Si Si O O O O Si O O O O O O O Si O Si O Si O Si Si O O Si O Si O O O O O Si O O Si O Si Si O O Si O O O O Si Si O O O Si O Si O O O O O O O O Si O Si Si O O O O O Hf O O Hf Hf Hf O O Hf O O O O O Hf O O Hf Hf Hf Hf O O O O O Hf O Hf O O O Hf O O O O O O O Hf Hf Hf Hf Hf O Hf Hf O O O O O O Hf O O Hf O O O Hf O O Hf O O O Ti Nb O O O O O O O O Ti Ti Ti O O O O Ti Ti O O Nb O O O", "tags": "1010111001001001011010101001001001000011101110100000010011100111011000101121211111112112222112121211112112212112222211111121211111112111122111111111111111111111111111111", "positions_angstrom": [[3.432, 1.315, 10.219], [4.858, 1.587, 7.877], [5.053, 6.987, 9.744], [4.294, 5.002, 6.956], [0.072, 5.886, 11.154], [2.995, 6.64, 12.135], [1.942, 9.411, 13.149], [9.667, 4.363, 6.36], [8.791, 8.791, 8.503], [10.229, 7.231, 10.303], [9.619, 6.216, 8.023], [8.195, 3.984, 6.981], [4.221, 6.453, 11.06], [8.882, 0.385, 5.409], [7.023, 5.058, 6.625], [10.197, 4.51, 10.348], [2.601, 3.229, 6.144], [1.605, 5.807, 11.723], [8.412, 2.522, 10.872], [2.325, 1.642, 6.245], [9.601, 5.92, 12.466], [7.65, 1.052, 6.254], [4.588, 1.914, 12.471], [9.894, 7.629, 8.76], [2.463, 9.22, 14.682], [5.708, 5.776, 7.212], [1.197, 8.036, 6.484], [5.215, 4.09, 14.646], [0.794, 8.129, 8.081], [0.125, 5.529, 6.93], [6.061, 8.19, 10.168], [8.999, 10.402, 8.509], [2.305, 1.253, 7.848], [1.91, 3.166, 18.604], [0.942, 1.291, 5.502], [7.701, 0.554, 7.806], [5.988, 5.991, 8.8], [3.509, 1.893, 8.755], [4.636, 9.906, 11.488], [6.978, 0.236, 10.726], [9.539, 4.621, 15.848], [0.524, 9.231, 5.631], [6.135, 9.444, 11.191], [3.779, 0.753, 11.676], [6.607, 1.68, 14.732], [8.339, 3.732, 8.578], [7.737, 6.442, 16.986], [3.242, 3.494, 8.764], [4.696, 9.592, 7.321], [5.389, 7.23, 6.551], [7.774, 2.646, 6.202], [4.857, 0.524, 6.619], [4.173, 8.086, 7.228], [7.728, 5.048, 10.858], [3.883, 7.493, 8.722], [3.593, 0.827, 5.636], [8.675, 3.923, 10.126], [1.158, 6.567, 15.045], [8.082, 5.335, 12.419], [1.544, 5.079, 7.59], [6.196, 0.616, 5.721], [8.752, 0.574, 12.678], [4.128, 2.431, 17.291], [2.512, 8.171, 12.254], [0.556, 6.672, 5.863], [9.401, 0.333, 10.01], [8.226, 3.659, 15.851], [10.387, 0.167, 5.989], [2.803, 8.039, 6.368], [2.924, 4.26, 7.359], [8.403, 0.933, 11.144], [10.269, 0.291, 7.599], [4.734, 2.977, 21.613], [8.262, 1.275, 21.584], [5.861, 4.725, 22.697], [5.272, 8.023, 18.917], [1.586, 6.472, 23.674], [4.787, 6.512, 21.214], [9.466, 2.892, 19.401], [0.976, 6.632, 20.158], [4.059, 6.503, 18.725], [7.195, 0.606, 16.301], [-0.105, 9.219, 15.675], [8.226, 8.338, 21.725], [9.271, 1.223, 23.451], [6.997, 3.223, 20.035], [2.284, 9.706, 21.794], [5.859, 1.225, 22.704], [8.057, 2.973, 23.798], [2.916, 8.223, 23.635], [6.749, 6.478, 22.078], [0.066, 8.493, 20.285], [1.95, 5.962, 18.462], [1.586, 9.969, 23.677], [3.797, 8.187, 21.831], [6.75, 2.974, 22.079], [0.888, 2.705, 20.178], [8.055, 6.467, 23.794], [7.424, 6.515, 20.211], [8.599, 10.587, 17.761], [0.049, 0.65, 19.178], [7.613, 5.161, 17.976], [9.273, 4.723, 23.438], [3.248, 10.201, 18.346], [4.498, 5.958, 15.554], [2.912, 1.221, 23.624], [-0.165, 2.965, 22.735], [4.959, 1.46, 19.66], [6.75, 9.975, 22.082], [8.285, 4.669, 21.71], [2.297, 6.394, 21.806], [8.055, 9.969, 23.804], [-0.166, 6.471, 22.738], [-0.167, 9.969, 22.747], [5.859, 8.225, 22.705], [0.546, 4.718, 24.511], [3.897, 4.737, 21.845], [3.82, 1.245, 21.664], [5.185, 9.98, 18.917], [8.719, 4.801, 19.663], [1.686, 8.1, 16.058], [2.727, 7.934, 19.897], [9.272, 8.223, 23.447], [8.548, 8.109, 19.626], [2.914, 4.725, 23.623], [3.45, 7.242, 16.75], [4.13, 4.616, 19.719], [7.909, 7.861, 17.734], [7.735, 9.386, 14.99], [0.331, 4.707, 20.443], [5.312, 3.232, 18.709], [4.751, 9.891, 21.121], [0.546, 1.223, 24.52], [8.194, 1.375, 19.381], [4.939, 7.836, 14.428], [0.008, 4.246, 14.609], [4.86, 5.144, 17.4], [1.585, 2.97, 23.672], [0.545, 8.218, 24.519], [7.193, 9.986, 19.937], [1.618, 9.827, 19.717], [2.234, 1.162, 20.385], [1.513, 1.08, 16.725], [2.24, 3.182, 21.769], [9.424, 10.162, 14.162], [6.683, 7.936, 14.17], [7.906, 3.91, 13.157], [9.707, 6.499, 19.135], [3.668, 1.229, 14.992], [3.343, 5.964, 13.581], [0.957, 9.058, 17.814], [2.457, 0.297, 12.479], [5.434, 10.408, 16.93], [2.446, 3.4, 13.493], [3.98, 2.682, 13.997], [6.975, 3.4, 14.593], [1.695, 4.455, 17.439], [9.38, 0.94, 15.483], [6.505, 6.586, 15.88], [2.676, 4.588, 15.83], [0.322, 9.475, 13.161], [1.669, 4.934, 14.247], [3.462, 0.917, 16.764], [8.99, 6.152, 15.941], [6.952, 1.983, 17.824], [-0.023, 10.598, 17.055], [6.796, 8.908, 12.564], [-0.089, 4.359, 17.202], [7.117, 6.358, 13.19]]}, "run_times": ["melt and quench of 2 cells with the learned potential PET-MAD, 64 runs (169 atoms): 2,472 to 5,498 s each on 4 vCPUs (AMD EPYC, Intel Xeon).", "r²SCAN relaxation, 127 runs (169 atoms): 113 to 826 s each on 16 vCPUs (AMD EPYC, Intel Xeon).", "HSE06 single point, 4 runs (169 atoms): 507 to 950 s each on 16 vCPUs (AMD EPYC, Intel Xeon)."]}